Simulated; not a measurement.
{"formula": "Ti5NbCo4", "space_group": "P4/mmm", "property": "orbital make-up of the electronic states", "method": {"name": "r²SCAN, with Löwdin's projections of the states", "program": "our DFT code", "known_error": "In our tests on 61 crystals, our DFT code and VASP agreed within 0.05 eV on a centre and 1 point on a share nine times in ten, but another choice of orbitals often changes a share by 10 to 60% of itself, and typically moves a centre by 0.1 eV, or by 0.3 for an early metal's d and 0.7 for a metal's p."}, "notes": ["Our DFT code projects the states on free atoms' orbitals, made orthogonal by Löwdin's method, and our own script averages over energy, so counts and shares are approximate.", "A shell's centre is the mean energy of the middle 80% of its filled states, over all its element's atoms, and its marks are the means around their 10% and 90% points. Its count includes its share of the bonds, so a formally empty shell has one too.", "Energies are from the Fermi level, and states are counted down to −12 eV, or −17 for Ti 3d and Nb 4d. A shell may have gaps between its marks, so its centre is a mean and needn't be a level. Weight in a distant band can pull a mark far out, and the centre too.", "Densities of states are of both spins, and are converged to about 5%, except beside narrow peaks and in dips. Those at the Fermi level are averaged over about 0.1 eV, so beside a steep edge they take in its tail.", "The rest of the states lies in shells that aren't named, such as most elements' outer s, or in no orbital, as between the atoms. Most metals' empty p shells aren't projected on, so their neighbours' counts and shares take in part of that weight.", "The remaining notes are on the crystal's structure and ground state.", "r²SCAN puts the magnetic metals Cr, Fe and Co too low in energy beside many of their compounds, so one that has been made can seem unstable, most of all where that element is among its competing phases.", "r²SCAN can give a metal moments that are too large, or that the real one lacks, and can choose the wrong order."], "structure": {"cell": {"a": 2.984, "c": 15.948}, "sites": [["Ti", "1a", 0, 0, 0], ["Ti", "2g", 0, 0, 0.1874], ["Ti", "2g", 0, 0, 0.3752], ["Nb", "1d", 0.5, 0.5, 0.5], ["Co", "2h", 0.5, 0.5, 0.0936], ["Co", "2h", 0.5, 0.5, 0.2824]], "relaxed_in": "r²SCAN", "starting_structure": "a calculated one from the Alexandria database"}, "values": {"filled_shells": {"Ti 3d": {"electrons_per_atom": 2.9, "centre_eV": -2.18, "lower_mark_eV": -4.0, "upper_mark_eV": -0.5}, "Nb 4d": {"electrons_per_atom": 4.5, "centre_eV": -1.86, "lower_mark_eV": -3.4, "upper_mark_eV": -0.6}, "Co 3d": {"electrons_per_atom": 7.8, "centre_eV": -2.66, "lower_mark_eV": -4.0, "upper_mark_eV": -1.4}}, "states_at_the_fermi_level_per_eV_per_atom": 0.66, "mean_states_per_eV_per_atom_in_ranges_from_the_fermi_level": {"−1.5 to 0 eV": 0.75, "−0.3 to 0 eV": 0.58, "0 to 0.3 eV": 0.8, "0 to 1.5 eV": 1.39}, "shares_at_the_fermi_level_percent": {"Ti 3d": 62, "Co 3d": 12, "Nb 4d": 9, "the rest": 16}, "states_at_the_fermi_level_per_eV_per_atom_of_its_element": {"Ti 3d": 0.82, "Nb 4d": 0.62, "Co 3d": 0.21}}, "ground_state": {"method": "r²SCAN", "program": "our DFT code", "energy_above_hull_meV_per_atom": 18, "magnetic_order": "ferromagnetic"}, "notes_on_the_results": {"notes": ["Within 1.5 eV of the Fermi level the density of states, per eV and atom and averaged over about 0.1 eV, is highest (2.61) at +1.20 eV. Within 1.5 eV of the Fermi level it is lowest (0.51) at −0.30 eV."]}, "run_times": {"this_property": ["Our DFT code, r²SCAN single point with density of states (10 atoms, 432 k-points, 2,420-point k-mesh for the density of states, spin-polarised): 44 s on 16 vCPUs (AMD EPYC)."]}}